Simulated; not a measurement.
{"material": "Hf₂Cu on InAlP₂(001)", "family": "metallic compounds on III–V and II–VI semiconductors", "design": {"semiconductor": "InAlP2", "face": "(001)", "contact": "Hf2Cu"}, "name": "Hf₂Cu on InAlP₂(001)", "semiconductor": "InAlP2", "semiconductor_face": "(001)", "contact": "Hf2Cu", "contact_structure": "relaxed from COD 1524980", "contact_space_group": "I4/mmm", "spin": "none, so any magnetic order is left out", "terminating_element": null, "segregated_element": null, "method": "Periodic cells of alternating semiconductor and contact, each with two interfaces and its own orientation of the contact, which takes the strain. The learned potential PET-MAD chose each cell's endings and arrangement. Our DFT code then relaxed all but the semiconductor's middle in r²SCAN (PAW, 480 eV). A barrier joins r²SCAN's Fermi level to the bulk's HSE06 band edges through the electrostatic potential in that middle, with spin–orbit coupling in the valence edge. It and the interface energy are means of the cell's two interfaces. The interface energy is against the bulk semiconductor and the strained contact, whose strain energy is the learned potential's, at the chemical potentials given, which are in the middle of any range that is left free, and against the pure element for any added atoms. That with no reservoir has each cell at the potentials that favour it least, of those that the two crystals allow with the difference between the two mixed elements held as given. A relaxation has settled once its forces are under 0.12 eV/Å and the next step promises under 0.03 eV, or once they are under 0.35 eV/Å and two steps have gained under 0.03 eV.", "check_against_measurements": {"summary": "This method failed its comparison with measurements on such contacts. Against 47 published barriers of cleanly laid contacts on III–V crystals, nearly all pure metals and two on an antimony-covered face, it was 0.30 eV off (root mean square), and 0.19 eV too low on average. The difference between two contacts on one crystal was 0.22 eV off, which is worse than the 0.17 eV of predicting none, though the difference between two semiconductors under one metal did beat that. These compounds, the ordered alloys and interface energies are unchecked. So these values are this method's, and aren't known to be a real contact's.", "properties": {}}, "notes": ["every interface is clean and at 0 K; the search lets the outer 3 to 4 Å of each crystal mix, which for a reactive metal can take up most or all of the contact, as that may be only 11 Å thick", "the search is short and can miss the lowest arrangement, and the barriers have no image lowering or band bending", "the k-mesh is shifted to leave out the zone's centre, so states at a band's very edge aren't sampled; a negative barrier means that the Fermi level lies in the band, and its size is rough", "VASP supplied the band edges' small steps from the k-mesh to the true extrema, and the spin–orbit shift", "the two mixed elements' chemical potentials differ as the energies of formation of InP and AlP do, or as nearly as the contact allows", "InAlP₂ is an ordered crystal, which stands for the alloy with equal parts"], "caution": "Some of these results are doubtful; see the notes after them.", "electron_barrier_eV": 1.06, "hole_barrier_eV": 1.17, "hse06_band_gap_eV": 2.23, "interface_energy_J_per_m2": -0.42, "interface_energy_with_no_reservoir_J_per_m2": -0.08, "values_are": "means over the cells", "cells_without_a_result": 0, "barrier_standard_error_eV": 0.35, "barrier_standard_error_is": "from the difference between a cell's two interfaces", "chemical_potentials_against_the_elements_eV": {"In": -0.36, "Al": -1.1, "P": -0.36, "Hf": -0.12, "Cu": -0.23}, "cells": [{"contact_face": "(001)", "contact_strains_percent": [0.4, 0.4], "area_angstrom2": 80.5, "formula": "Al20Cu16Hf46In21P46", "electron_barrier_eV": 1.06, "hole_barrier_eV": 1.17, "interface_energy_J_per_m2": -0.42, "rough_electron_barriers_at_the_semiconductors_upper_and_lower_faces_from_the_field_in_its_middle_eV": [0.71, 1.41], "k_mesh": [4, 4, 1], "largest_force_eV_per_angstrom": 0.058, "relaxation_settled": true, "thickest_mixed_layer_angstrom": 2.9, "contact_atoms": 62, "contact_atoms_over_3.6_angstrom_from_the_semiconductors": 30, "structure_from_the_learned_potential": {"lattice_angstrom": [[4.012, 8.024, 0.0], [-8.024, 4.012, 0.0], [1.794, -2.699, 39.28]], "species": ["Hf", "Hf", "Hf", "Hf", "Hf", "Hf", "Hf", "Hf", "P", "P", "P", "Hf", "Hf", "Hf", "Hf", "Hf", "P", "P", "Hf", "In", "In", "In", "In", "In", "In", "P", "P", "P", "P", "P", "Al", "Al", "Al", "Al", "Al", "P", "P", "P", "P", "P", "In", "In", "In", "In", "In", "P", "P", "P", "P", "P", "Al", "Al", "Al", "Al", "Al", "P", "P", "P", "P", "P", "In", "In", "In", "In", "In", "P", "P", "P", "P", "P", "Al", "Al", "Al", "Al", "Al", "P", "P", "P", "P", "P", "In", "In", "In", "In", "In", "P", "P", "P", "P", "P", "Al", "Al", "Al", "Al", "Al", "Hf", "P", "P", "P", "P", "P", "Hf", "Hf", "Hf", "Hf", "Hf", "Hf", "Hf", "P", "Hf", "Hf", "Hf", "Hf", "Hf", "Hf", "Hf", "Hf", "Cu", "Cu", "Cu", "Cu", "Cu", "Cu", "Cu", "Cu", "Hf", "Hf", "Hf", "Hf", "Hf", "Hf", "Hf", "Hf", "Hf", "Hf", "Hf", "Hf", "Hf", "Hf", "Hf", "Hf", "Cu", "Cu", "Cu", "Cu", "Cu", "Cu", "Cu", "Cu"], "cartesian_positions_angstrom": [[-1.491, 3.408, -15.496], [-3.74, 9.594, -15.069], [-2.715, 6.674, -15.013], [3.317, 8.447, -14.964], [1.361, 4.529, -14.932], [-0.963, 10.62, -14.742], [0.217, 7.574, -14.735], [-5.741, 5.643, -14.692], [-3.225, 4.359, -13.99], [-0.034, 2.565, -13.51], [-4.521, 7.758, -13.334], [2.392, 6.401, -12.819], [-0.902, 5.216, -12.892], [-2.644, 1.832, -12.84], [-2.021, 8.528, -12.542], [-7.113, 4.23, -12.389], [0.257, 7.515, -12.065], [-4.967, 2.846, -11.947], [-4.163, 5.443, -11.963], [1.48, 3.706, -11.532], [-1.94, 6.392, -10.076], [-1.97, 2.074, -9.991], [2.186, 6.251, -9.869], [-1.986, 9.487, -9.702], [-6.181, 5.477, -9.677], [-3.996, 6.002, -8.408], [0.031, 6.081, -8.4], [-3.943, 2.002, -8.289], [-3.957, 10.073, -8.17], [-0.103, 2.014, -8.195], [-3.973, 4.021, -7.04], [-4.045, 8.0, -7.012], [0.013, 8.03, -7.003], [0.001, 4.093, -7.029], [-0.006, 0.028, -6.887], [-5.969, 4.026, -5.691], [1.991, 4.013, -5.705], [1.984, 8.012, -5.655], [-1.992, 4.025, -5.705], [-2.018, 8.008, -5.714], [-2.006, 10.03, -4.14], [-6.018, 6.018, -4.14], [2.006, 6.018, -4.14], [-2.006, 2.006, -4.14], [-2.006, 6.018, -4.14], [0.0, 10.03, -2.588], [-4.012, 6.018, -2.588], [-4.012, 10.03, -2.588], [0.0, 2.006, -2.588], [0.0, 6.018, -2.588], [-4.012, 4.012, -1.294], [-4.012, 8.024, -1.294], [0.0, 0.0, -1.294], [0.0, 4.012, -1.294], [0.0, 8.024, -1.294], [-6.018, 4.012, 0.0], [2.006, 4.012, 0.0], [2.006, 8.024, 0.0], [-2.006, 4.012, 0.0], [-2.006, 8.024, 0.0], [-2.006, 10.03, 1.552], [-6.018, 6.018, 1.552], [2.006, 6.018, 1.552], [-2.006, 2.006, 1.552], [-2.006, 6.018, 1.552], [0.0, 10.03, 3.104], [-4.012, 6.018, 3.104], [-4.012, 10.03, 3.104], [0.0, 2.006, 3.104], [0.0, 6.018, 3.104], [-4.012, 4.012, 4.398], [-4.012, 8.024, 4.398], [0.0, 0.0, 4.398], [0.0, 4.012, 4.398], [0.0, 8.024, 4.398], [-6.04, 4.016, 5.702], [1.985, 3.947, 5.71], [2.034, 8.03, 5.704], [-1.984, 4.027, 5.718], [-2.011, 8.016, 5.681], [2.082, 5.985, 7.196], [-2.09, 10.018, 7.219], [-1.844, 2.016, 7.256], [-2.089, 6.042, 7.267], [-6.098, 5.97, 7.327], [-3.962, 2.244, 8.599], [0.044, 6.11, 8.69], [-4.087, 6.123, 8.846], [-4.036, 9.736, 8.865], [-0.008, 1.719, 9.046], [-0.181, 8.241, 9.58], [-4.061, 4.12, 10.032], [-3.942, 11.63, 10.222], [-4.497, 7.907, 10.443], [0.727, 2.948, 11.026], [0.111, 5.829, 11.218], [-2.176, 4.651, 11.378], [-5.945, 3.689, 11.415], [-1.175, 8.129, 11.618], [2.834, 6.68, 12.222], [-1.892, 1.873, 12.569], [-5.702, 8.185, 13.022], [-2.765, 9.692, 13.068], [-3.931, 3.424, 13.078], [-2.524, 6.531, 13.115], [0.427, 0.888, 13.207], [0.806, 7.918, 13.305], [-0.74, 3.915, 13.47], [-4.911, 5.795, 14.077], [3.113, 6.74, 15.093], [-1.944, 1.826, 15.317], [0.039, 5.93, 15.447], [-0.936, 8.925, 15.537], [-3.864, 7.888, 15.468], [-5.943, 3.743, 15.505], [1.156, 2.823, 15.592], [-2.929, 4.815, 15.6], [-0.04, 0.642, 16.965], [-3.081, 9.905, 17.149], [-3.903, 2.888, 17.274], [1.283, 7.794, 16.963], [2.159, 4.986, 17.107], [-4.84, 5.831, 17.303], [-1.969, 6.832, 17.16], [-0.897, 3.853, 17.02], [-5.956, 3.841, 18.817], [-0.92, 8.819, 18.821], [-1.869, 1.823, 18.741], [3.082, 6.872, 18.825], [-3.906, 7.872, 18.866], [-2.847, 4.873, 18.919], [0.087, 5.874, 18.842], [1.086, 2.853, 18.792], [0.072, 0.858, 20.849], [-2.944, 9.908, 21.004], [-3.856, 2.786, 20.824], [1.127, 7.886, 20.983], [2.093, 4.867, 20.898], [-4.972, 5.849, 20.955], [-1.907, 6.89, 21.034], [-0.868, 3.808, 20.977], [-2.097, 1.889, 22.74], [2.866, 6.722, 22.776], [-5.602, 3.706, 22.551], [-0.788, 9.057, 22.663], [0.243, 5.857, 22.634], [1.213, 3.05, 22.707], [-4.149, 7.907, 22.67], [-3.0, 4.685, 22.542]]}, "structure_relaxed_in_r2scan": {"lattice_angstrom": [[4.012, 8.024, 0.0], [-8.024, 4.012, 0.0], [1.804, -2.707, 39.303]], "species": ["Hf", "Hf", "Hf", "Hf", "Hf", "Hf", "Hf", "Hf", "P", "P", "P", "Hf", "Hf", "Hf", "Hf", "Hf", "P", "P", "Hf", "In", "In", "In", "In", "In", "In", "P", "P", "P", "P", "P", "Al", "Al", "Al", "Al", "Al", "P", "P", "P", "P", "P", "In", "In", "In", "In", "In", "P", "P", "P", "P", "P", "Al", "Al", "Al", "Al", "Al", "P", "P", "P", "P", "P", "In", "In", "In", "In", "In", "P", "P", "P", "P", "P", "Al", "Al", "Al", "Al", "Al", "P", "P", "P", "P", "P", "In", "In", "In", "In", "In", "P", "P", "P", "P", "P", "Al", "Al", "Al", "Al", "Al", "Hf", "P", "P", "P", "P", "P", "Hf", "Hf", "Hf", "Hf", "Hf", "Hf", "Hf", "P", "Hf", "Hf", "Hf", "Hf", "Hf", "Hf", "Hf", "Hf", "Cu", "Cu", "Cu", "Cu", "Cu", "Cu", "Cu", "Cu", "Hf", "Hf", "Hf", "Hf", "Hf", "Hf", "Hf", "Hf", "Hf", "Hf", "Hf", "Hf", "Hf", "Hf", "Hf", "Hf", "Cu", "Cu", "Cu", "Cu", "Cu", "Cu", "Cu", "Cu"], "cartesian_positions_angstrom": [[-1.559, 3.447, -15.444], [-3.671, 9.668, -14.959], [-2.742, 6.62, -14.991], [3.283, 8.46, -14.988], [1.376, 4.486, -14.888], [-0.823, 10.622, -14.809], [0.204, 7.553, -14.74], [-5.715, 5.616, -14.666], [-3.174, 4.341, -13.753], [-0.027, 2.523, -13.512], [-4.508, 7.756, -13.334], [2.386, 6.428, -12.792], [-0.861, 5.257, -12.832], [-2.594, 1.753, -12.75], [-1.988, 8.624, -12.552], [-7.05, 4.057, -12.447], [0.24, 7.514, -12.051], [-4.842, 2.869, -11.967], [-4.209, 5.52, -11.82], [1.468, 3.721, -11.516], [-1.87, 6.454, -10.08], [-1.987, 2.026, -9.936], [2.208, 6.239, -9.865], [-2.023, 9.559, -9.706], [-6.296, 5.432, -9.71], [-4.025, 5.986, -8.508], [0.046, 6.082, -8.385], [-3.979, 1.995, -8.269], [-3.971, 10.052, -8.14], [-0.126, 2.006, -8.158], [-3.984, 4.033, -7.066], [-4.054, 7.964, -7.037], [-0.003, 8.023, -6.987], [-0.007, 4.094, -7.015], [-0.009, 0.009, -6.87], [-5.969, 4.03, -5.688], [1.99, 4.009, -5.702], [1.976, 8.015, -5.646], [-2.009, 4.03, -5.705], [-2.037, 8.001, -5.709], [-2.006, 10.03, -4.14], [-6.018, 6.018, -4.14], [2.006, 6.018, -4.14], [-2.006, 2.006, -4.14], [-2.006, 6.018, -4.14], [0.0, 10.03, -2.588], [-4.012, 6.018, -2.588], [-4.012, 10.03, -2.588], [0.0, 2.006, -2.588], [0.0, 6.018, -2.588], [-4.012, 4.012, -1.294], [-4.012, 8.024, -1.294], [0.0, 0.0, -1.294], [0.0, 4.012, -1.294], [0.0, 8.024, -1.294], [-6.018, 4.012, 0.0], [2.006, 4.012, 0.0], [2.006, 8.024, 0.0], [-2.006, 4.012, 0.0], [-2.006, 8.024, 0.0], [-2.006, 10.03, 1.552], [-6.018, 6.018, 1.552], [2.006, 6.018, 1.552], [-2.006, 2.006, 1.552], [-2.006, 6.018, 1.552], [0.0, 10.03, 3.104], [-4.012, 6.018, 3.104], [-4.012, 10.03, 3.104], [0.0, 2.006, 3.104], [0.0, 6.018, 3.104], [-4.012, 4.012, 4.398], [-4.012, 8.024, 4.398], [0.0, 0.0, 4.398], [0.0, 4.012, 4.398], [0.0, 8.024, 4.398], [-6.04, 4.029, 5.697], [1.985, 3.955, 5.711], [2.036, 8.048, 5.707], [-1.978, 4.04, 5.72], [-2.012, 8.02, 5.676], [2.115, 5.995, 7.187], [-2.093, 10.026, 7.202], [-1.832, 2.035, 7.266], [-2.083, 6.057, 7.271], [-6.101, 5.977, 7.334], [-3.97, 2.284, 8.584], [0.07, 6.19, 8.667], [-4.08, 6.136, 8.84], [-4.018, 9.732, 8.86], [0.002, 1.744, 9.065], [-0.187, 8.307, 9.591], [-4.116, 4.136, 10.026], [-3.935, 11.634, 10.195], [-4.433, 7.894, 10.467], [0.822, 2.962, 11.013], [-0.009, 5.812, 11.174], [-2.267, 4.703, 11.378], [-5.965, 3.701, 11.428], [-1.204, 8.127, 11.599], [2.846, 6.679, 12.177], [-1.922, 1.88, 12.539], [-5.714, 8.217, 13.021], [-2.806, 9.681, 13.029], [-3.953, 3.372, 13.098], [-2.478, 6.537, 13.193], [0.381, 0.911, 13.188], [0.827, 7.89, 13.246], [-0.765, 3.902, 13.422], [-4.906, 5.79, 14.105], [3.111, 6.758, 15.075], [-1.938, 1.787, 15.284], [0.092, 5.896, 15.36], [-0.961, 8.887, 15.401], [-3.888, 7.894, 15.478], [-5.97, 3.722, 15.481], [1.102, 2.838, 15.55], [-2.898, 4.79, 15.616], [-0.007, 0.689, 17.014], [-3.006, 9.884, 17.168], [-3.915, 2.786, 17.216], [1.143, 7.838, 17.048], [2.124, 4.934, 17.136], [-4.899, 5.818, 17.274], [-1.878, 6.849, 17.118], [-0.876, 3.852, 17.074], [-5.933, 3.834, 18.843], [-0.922, 8.813, 18.852], [-1.886, 1.831, 18.777], [3.081, 6.85, 18.799], [-3.897, 7.829, 18.883], [-2.876, 4.853, 18.934], [0.067, 5.845, 18.878], [1.092, 2.839, 18.827], [0.07, 0.826, 20.87], [-2.952, 9.884, 20.984], [-3.884, 2.789, 20.858], [1.126, 7.85, 20.965], [2.109, 4.849, 20.916], [-4.974, 5.843, 20.978], [-1.912, 6.866, 21.08], [-0.865, 3.804, 21.0], [-2.105, 1.898, 22.67], [2.887, 6.702, 22.768], [-5.649, 3.71, 22.588], [-0.78, 9.034, 22.71], [0.265, 5.827, 22.672], [1.227, 3.02, 22.747], [-4.145, 7.871, 22.744], [-2.996, 4.692, 22.577]]}}], "notes_on_the_results": {"notes": ["in cell 1 the two interfaces together are rich in the semiconductor's anions, as the search could choose among a face's endings and add atoms; a real contact with fewer to draw on could have another barrier", "in its cell the two crystals have mixed, so the interface isn't abrupt: the barrier there is that of the mixed layer found, and not of the contact's own crystal and face, and the interface energy includes the heat of that reaction, as far as this thin cell and short search let it go", "the search could add or remove atoms at the chemical potentials given, as if from a reservoir, and the interface energy includes what that gained; had the two crystals been their only source, with pure elements left over or the alloy's proportions shifted, the same cells would give −0.08 J/m², or less if those elements reacted in turn", "along (001) this ordered alloy is a stack of pure planes, and the search tried only three of each face's four endings, so which parent compound's layer meets the contact, and a surplus of up to a plane, may come from that limit or from only a slight preference"]}, "run_times": ["structure search with the learned potential PET-MAD, 2 runs (149 atoms): 764 to 960 s each on 16 vCPUs (AMD EPYC).", "r²SCAN relaxation in our DFT code (149 atoms): 251 s on 16 vCPUs (AMD EPYC).", "r²SCAN single point in our DFT code (149 atoms): 2,835 s on 16 vCPUs (AMD EPYC)."]}